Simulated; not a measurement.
{"formula": "CsRbBeF4", "space_group": "P2_1/m", "property": "effective masses", "method": {"name": "r²SCAN without spin–orbit coupling or phonons, as the bare bands' conductivity masses, averaged over each edge's carriers at 300 K", "program": "The DFT code and BoltzTraP2 26.3.1"}, "notes": ["A carrier's mass is the harmonic mean over directions.", "The distance to the next band is the least at one k-point, among the states within 0.1 eV of the edge.", "Values are capped at 50 mₑ. A heavier mass is only rough, and the interpolation's noise can make it far too light.", "Coordinates of k are in the reciprocal axes of the conventional cell.", "The remaining notes are on the crystal's structure and ground state.", "The gap of a halide in r²SCAN is typically 25 to 35% too narrow, by our tests."], "caution": "Some of these results are doubtful; see the notes after them.", "structure": {"cell": {"a": 5.691, "b": 5.807, "c": 8.013, "beta": 95.28}, "sites": [["Cs", "2e", 0.2625, 0.25, 0.1236], ["Rb", "2e", 0.7903, 0.25, 0.5162], ["Be", "2e", 0.2904, 0.25, 0.7134], ["F", "2e", 0.2994, 0.25, 0.5171], ["F", "2e", 0.543, 0.25, 0.8018], ["F", "4f", 0.1535, 0.033, 0.7615]], "relaxed_in": "r²SCAN", "starting_structure": "a calculated one from the Alexandria database"}, "values": {"electron_mass_mₑ": 0.52, "electron_masses_by_direction_mₑ": {"at 32° from the normal to the bc plane": 0.47, "along b": 0.51, "at 32° from c": 0.59}, "electron_density_of_states_mass_mₑ": 0.52, "effective_density_of_conduction_states_at_300_K_per_cm3": 9.4e+18, "conduction_bottom_at": "Γ", "distance_to_the_next_conduction_band_eV": 1.33, "hole_mass_mₑ": 9.7, "hole_masses_by_direction_mₑ": {"along b": 3.6, "at 29° from the normal to the bc plane": 45, "at 29° from c": "over 50"}, "hole_density_of_states_mass_mₑ": 11, "effective_density_of_valence_states_at_300_K_per_cm3": 8.6e+20, "valence_top_at": "zone-boundary point k = (0, 0, 0.5)", "distance_to_the_next_valence_band_eV": 0.0}, "ground_state": {"method": "r²SCAN", "program": "dft", "energy_above_hull_meV_per_atom": 20, "magnetic_order": "none"}, "notes_on_the_results": {"notes": ["Holes, whose edge lies at the zone-boundary point k = (0, 0, 0.5): 3.60 mₑ along b, 45.3 at 29° from the normal to the bc plane and 98 at 29° from c, with a harmonic mean of 9.67. Their density-of-states mass, with all bands and valleys, is 10.5 mₑ. At the edge's own wavevector, the next band lies 0.07 eV lower. Among the states within 0.1 eV of the edge, that vertical distance falls to zero.", "The remaining notes are on the crystal's structure and ground state.", "The crystal's relaxation moved far from the starting structure."], "on_the_method": {"known_error": "We have no test on bands as narrow as its holes', whose masses depend strongly on the functional, and whose real carriers often hop as small polarons, while in our tests the electrons' masses of 12 semiconductors were 8% off HSE06's."}}, "run_times": {"this_property": ["r²SCAN single point with band energies, 5 runs (14 atoms, 36 k-points): from 6 s (bands at 63 k-points) to 25 s (bands at 320 k-points) on 16 vCPUs, summing to 80 s.", "BoltzTraP2, band interpolation and Boltzmann transport (14 atoms, 10 bands, 382 irreducible k-points): 9 s on 4 vCPUs (AMD EPYC).", "Together these used 22 vCPU-minutes."]}}